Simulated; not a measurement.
{"material": "amorphous In₀.₆Sr₀.₄O₁.₃ on 4H-SiC", "family": "amorphous insulators on GaN and silicon carbide", "design": {"channel": "4H-SiC", "host": "In", "guest": "Sr", "share": 0.4, "nitrogen": 0}, "what": "one periodic stack of amorphous In₀.₆Sr₀.₄O₁.₃ and 4H-SiC(0001), with two interfaces", "formula": "In26Sr17C120H24O68Si120", "method": "Quenched from the melt with the learned potential PET-MAD, and partly relaxed in r²SCAN with the channel's inner planes held. The barriers use this stack's line-up, HSE06 edges for the channel, and dielectric-dependent PBE0 edges for the vibrating glass. The channel is two mirrored halves, whose backs are capped with hydrogen and face each other across a gap.", "check_against_measurements": {"summary": "Barriers for holes were compared with 18 photoemission values from three groups, mostly of simple oxides on GaN. A change of insulator within one group's values was 0.63 eV off, against 1.03 eV for predicting no change, but among the metal oxides alone it was hardly better than predicting no change. Barriers for electrons failed the same check (1.6 eV off, no better than no change), and oxynitrides, the interface's own dipole and the other properties are unchecked.", "properties": {"barrier for holes": {"bar": "missed, with an error in a change of 0.63 eV, where 0.5 was allowed and predicting no change gives 1.03", "least_change_taken_as_resolved": "0.65 eV"}}, "failed": {"barrier for electrons": "an error in a change of 1.63 eV, against a bar of 0.50 and 1.60 for predicting no change"}}, "known_limit": "Against 12 measured cases on GaN and SiC, ten of this method's conduction edges were within about 0.8 eV, as often high as low. MgO's was about 3 eV too low, and that of an oxide of Al and Ti 1.5 eV too high. So a change in the barrier for electrons between insulators was no better than predicting none.", "caveats": ["By our own rule, a cell is partly crystallised if its cations' strongest Bragg peak is over half a perfect crystal's. Glassy ones have 0.15 to 0.4 of it, and some lie between.", "The hybrid's gaps of these glasses can miss those of real films by about 2 eV either way. Silica's is 9.9 eV against a measured 8.9 (Afanas'ev and Stesmans, 2000), and MgO's barriers on GaN are 2.3 eV for holes and 0.1 for electrons, against a measured 1.2 and 2.8 (Supardan and colleagues, 2019)."], "quench_ps": 13.8, "partly_crystallised": false, "strongest_bragg_peak_of_the_cations": 0.382, "barriers_ev": {"electrons": null, "holes": null}, "r2scan_gap_at_one_k_point_ev": 0.023, "largest_force_left_ev_angstrom": 0.3, "structure_from_learned_potential": {"lattice_angstrom": [[9.228, 5.328, 0.0], [-9.228, 5.328, 0.0], [0.0, 0.0, 47.632]], "sites_fractional": [["Si", 0.9995, 0.5019, 0.5743], ["Si", 0.1692, 0.8429, 0.5756], ["Si", 0.0001, 0.0032, 0.5763], ["Si", 0.1671, 0.3391, 0.5755], ["Si", 0.3313, 0.6712, 0.576], ["Si", 0.3346, 0.1728, 0.5766], ["Si", 0.5002, 0.5081, 0.5756], ["Si", 0.6645, 0.8374, 0.5765], ["Si", 0.4983, 0.0014, 0.5741], ["Si", 0.6694, 0.3351, 0.5766], ["Si", 0.8333, 0.6676, 0.5776], ["Si", 0.831, 0.1661, 0.5757], ["C", 0.1661, 0.6718, 0.5622], ["C", 0.3349, 0.0068, 0.5616], ["C", 0.1677, 0.1709, 0.5626], ["C", 0.3326, 0.5051, 0.5618], ["C", 0.4987, 0.8349, 0.5619], ["C", 0.5023, 0.3385, 0.5633], ["C", 0.6688, 0.6724, 0.5627], ["C", 0.8322, 0.0017, 0.5624], ["C", 0.6665, 0.1683, 0.5619], ["C", 0.8325, 0.5018, 0.5621], ["C", 0.9992, 0.8354, 0.5627], ["C", 0.9976, 0.333, 0.562], ["Si", 0.1666, 0.6678, 0.5228], ["Si", 0.3334, 0.0014, 0.5225], ["Si", 0.1669, 0.1673, 0.5231], ["Si", 0.3332, 0.5009, 0.5227], ["Si", 0.4998, 0.8331, 0.5227], ["Si", 0.5005, 0.3342, 0.5233], ["Si", 0.6675, 0.668, 0.5232], ["Si", 0.833, 0.0, 0.523], ["Si", 0.6669, 0.1672, 0.5226], ["Si", 0.8328, 0.5005, 0.5229], ["Si", 0.9994, 0.8332, 0.5232], ["Si", 0.9993, 0.3327, 0.5226], ["C", 0.1667, 0.5, 0.5094], ["C", 0.3333, 0.8333, 0.5094], ["C", 0.1667, 1.0, 0.5094], ["C", 0.3333, 0.3333, 0.5094], ["C", 0.5, 0.6667, 0.5094], ["C", 0.5, 0.1667, 0.5094], ["C", 0.6667, 0.5, 0.5094], ["C", 0.8333, 0.8333, 0.5094], ["C", 0.6667, 1.0, 0.5094], ["C", 0.8333, 0.3333, 0.5094], ["C", 0.0, 0.6667, 0.5094], ["C", 0.0, 0.1667, 0.5094], ["Si", 0.1667, 0.5, 0.4696], ["Si", 0.3333, 0.8333, 0.4696], ["Si", 0.1667, 1.0, 0.4696], ["Si", 0.3333, 0.3333, 0.4696], ["Si", 0.5, 0.6667, 0.4696], ["Si", 0.5, 0.1667, 0.4696], ["Si", 0.6667, 0.5, 0.4696], ["Si", 0.8333, 0.8333, 0.4696], ["Si", 0.6667, 1.0, 0.4696], ["Si", 0.8333, 0.3333, 0.4696], ["Si", 0.0, 0.6667, 0.4696], ["Si", 0.0, 0.1667, 0.4696], ["C", 0.1667, 0.6667, 0.4564], ["C", 0.3333, 0.0, 0.4564], ["C", 0.1667, 0.1667, 0.4564], ["C", 0.3333, 0.5, 0.4564], ["C", 0.5, 0.8333, 0.4564], ["C", 0.5, 0.3333, 0.4564], ["C", 0.6667, 0.6667, 0.4564], ["C", 0.8333, 0.0, 0.4564], ["C", 0.6667, 0.1667, 0.4564], ["C", 0.8333, 0.5, 0.4564], ["C", 0.0, 0.8333, 0.4564], ["C", 0.0, 0.3333, 0.4564], ["Si", 0.1667, 0.6667, 0.4167], ["Si", 0.3333, 0.0, 0.4167], ["Si", 0.1667, 0.1667, 0.4167], ["Si", 0.3333, 0.5, 0.4167], ["Si", 0.5, 0.8333, 0.4167], ["Si", 0.5, 0.3333, 0.4167], ["Si", 0.6667, 0.6667, 0.4167], ["Si", 0.8333, 0.0, 0.4167], ["Si", 0.6667, 0.1667, 0.4167], ["Si", 0.8333, 0.5, 0.4167], ["Si", 0.0, 0.8333, 0.4167], ["Si", 0.0, 0.3333, 0.4167], ["C", 1.0, 0.5, 0.4036], ["C", 0.1667, 0.8333, 0.4036], ["C", 0.0, 0.0, 0.4036], ["C", 0.1667, 0.3333, 0.4036], ["C", 0.3333, 0.6667, 0.4036], ["C", 0.3333, 0.1667, 0.4036], ["C", 0.5, 0.5, 0.4036], ["C", 0.6667, 0.8333, 0.4036], ["C", 0.5, 1.0, 0.4036], ["C", 0.6667, 0.3333, 0.4036], ["C", 0.8333, 0.6667, 0.4036], ["C", 0.8333, 0.1667, 0.4036], ["Si", 1.0, 0.5, 0.3639], ["Si", 0.1667, 0.8333, 0.3639], ["Si", 0.0, 0.0, 0.3639], ["Si", 0.1667, 0.3333, 0.3639], ["Si", 0.3333, 0.6667, 0.3639], ["Si", 0.3333, 0.1667, 0.3639], ["Si", 0.5, 0.5, 0.3639], ["Si", 0.6667, 0.8333, 0.3639], ["Si", 0.5, 1.0, 0.3639], ["Si", 0.6667, 0.3333, 0.3639], ["Si", 0.8333, 0.6667, 0.3639], ["Si", 0.8333, 0.1667, 0.3639], ["C", 0.1667, 0.6667, 0.3506], ["C", 0.3333, 0.0, 0.3506], ["C", 0.1667, 0.1667, 0.3506], ["C", 0.3333, 0.5, 0.3506], ["C", 0.5, 0.8333, 0.3506], ["C", 0.5, 0.3333, 0.3506], ["C", 0.6667, 0.6667, 0.3506], ["C", 0.8333, 0.0, 0.3506], ["C", 0.6667, 0.1667, 0.3506], ["C", 0.8333, 0.5, 0.3506], ["C", 0.0, 0.8333, 0.3506], ["C", 0.0, 0.3333, 0.3506], ["H", 0.1667, 0.6667, 0.3282], ["H", 0.3333, 0.0, 0.3282], ["H", 0.1667, 0.1667, 0.3282], ["H", 0.3333, 0.5, 0.3282], ["H", 0.5, 0.8333, 0.3282], ["H", 0.5, 0.3333, 0.3282], ["H", 0.6667, 0.6667, 0.3282], ["H", 0.8333, 0.0, 0.3282], ["H", 0.6667, 0.1667, 0.3282], ["H", 0.8333, 0.5, 0.3282], ["H", 0.0, 0.8333, 0.3282], ["H", 0.0, 0.3333, 0.3282], ["Si", 0.9961, 0.4975, 0.9994], ["Si", 0.1628, 0.8337, 0.9996], ["Si", 0.0053, 0.0058, 0.999], ["Si", 0.1677, 0.3345, 0.9992], ["Si", 0.3275, 0.6645, 0.9997], ["Si", 0.3324, 0.1701, 0.9999], ["Si", 0.4999, 0.503, 0.9975], ["Si", 0.6685, 0.8362, 0.9984], ["Si", 0.4939, 0.9959, 0.9998], ["Si", 0.6645, 0.3331, 0.0007], ["Si", 0.8335, 0.6694, 0.9974], ["Si", 0.8331, 0.1644, 0.0004], ["C", 0.1628, 0.6661, 0.0133], ["C", 0.3308, 0.0006, 0.0131], ["C", 0.1684, 0.1706, 0.0141], ["C", 0.3338, 0.5016, 0.0129], ["C", 0.4975, 0.8318, 0.0127], ["C", 0.4995, 0.3369, 0.0132], ["C", 0.6657, 0.6675, 0.012], ["C", 0.8343, 0.0, 0.0134], ["C", 0.6634, 0.1635, 0.0133], ["C", 0.832, 0.5011, 0.013], ["C", 0.9986, 0.8345, 0.013], ["C", 0.9994, 0.333, 0.0132], ["Si", 0.1657, 0.6665, 0.0525], ["Si", 0.3327, 0.0001, 0.0525], ["Si", 0.1669, 0.1674, 0.0527], ["Si", 0.3339, 0.5002, 0.0522], ["Si", 0.4998, 0.8329, 0.0522], ["Si", 0.4998, 0.3346, 0.0524], ["Si", 0.6665, 0.6666, 0.0517], ["Si", 0.8336, 0.9996, 0.0524], ["Si", 0.666, 0.1658, 0.0526], ["Si", 0.8333, 0.5008, 0.0523], ["Si", 0.9993, 0.8333, 0.0521], ["Si", 0.0001, 0.3332, 0.0525], ["C", 0.1667, 0.5, 0.066], ["C", 0.3333, 0.8333, 0.066], ["C", 0.1667, 1.0, 0.066], ["C", 0.3333, 0.3333, 0.066], ["C", 0.5, 0.6667, 0.066], ["C", 0.5, 0.1667, 0.066], ["C", 0.6667, 0.5, 0.066], ["C", 0.8333, 0.8333, 0.066], ["C", 0.6667, 1.0, 0.066], ["C", 0.8333, 0.3333, 0.066], ["C", 0.0, 0.6667, 0.066], ["C", 0.0, 0.1667, 0.066], ["Si", 0.1667, 0.5, 0.1057], ["Si", 0.3333, 0.8333, 0.1057], ["Si", 0.1667, 1.0, 0.1057], ["Si", 0.3333, 0.3333, 0.1057], ["Si", 0.5, 0.6667, 0.1057], ["Si", 0.5, 0.1667, 0.1057], ["Si", 0.6667, 0.5, 0.1057], ["Si", 0.8333, 0.8333, 0.1057], ["Si", 0.6667, 1.0, 0.1057], ["Si", 0.8333, 0.3333, 0.1057], ["Si", 0.0, 0.6667, 0.1057], ["Si", 0.0, 0.1667, 0.1057], ["C", 0.1667, 0.6667, 0.119], ["C", 0.3333, 0.0, 0.119], ["C", 0.1667, 0.1667, 0.119], ["C", 0.3333, 0.5, 0.119], ["C", 0.5, 0.8333, 0.119], ["C", 0.5, 0.3333, 0.119], ["C", 0.6667, 0.6667, 0.119], ["C", 0.8333, 0.0, 0.119], ["C", 0.6667, 0.1667, 0.119], ["C", 0.8333, 0.5, 0.119], ["C", 0.0, 0.8333, 0.119], ["C", 0.0, 0.3333, 0.119], ["Si", 0.1667, 0.6667, 0.1586], ["Si", 0.3333, 0.0, 0.1586], ["Si", 0.1667, 0.1667, 0.1586], ["Si", 0.3333, 0.5, 0.1586], ["Si", 0.5, 0.8333, 0.1586], ["Si", 0.5, 0.3333, 0.1586], ["Si", 0.6667, 0.6667, 0.1586], ["Si", 0.8333, 0.0, 0.1586], ["Si", 0.6667, 0.1667, 0.1586], ["Si", 0.8333, 0.5, 0.1586], ["Si", 0.0, 0.8333, 0.1586], ["Si", 0.0, 0.3333, 0.1586], ["C", 1.0, 0.5, 0.1717], ["C", 0.1667, 0.8333, 0.1717], ["C", 0.0, 0.0, 0.1717], ["C", 0.1667, 0.3333, 0.1717], ["C", 0.3333, 0.6667, 0.1717], ["C", 0.3333, 0.1667, 0.1717], ["C", 0.5, 0.5, 0.1717], ["C", 0.6667, 0.8333, 0.1717], ["C", 0.5, 1.0, 0.1717], ["C", 0.6667, 0.3333, 0.1717], ["C", 0.8333, 0.6667, 0.1717], ["C", 0.8333, 0.1667, 0.1717], ["Si", 1.0, 0.5, 0.2114], ["Si", 0.1667, 0.8333, 0.2114], ["Si", 0.0, 0.0, 0.2114], ["Si", 0.1667, 0.3333, 0.2114], ["Si", 0.3333, 0.6667, 0.2114], ["Si", 0.3333, 0.1667, 0.2114], ["Si", 0.5, 0.5, 0.2114], ["Si", 0.6667, 0.8333, 0.2114], ["Si", 0.5, 1.0, 0.2114], ["Si", 0.6667, 0.3333, 0.2114], ["Si", 0.8333, 0.6667, 0.2114], ["Si", 0.8333, 0.1667, 0.2114], ["C", 0.1667, 0.6667, 0.2247], ["C", 0.3333, 0.0, 0.2247], ["C", 0.1667, 0.1667, 0.2247], ["C", 0.3333, 0.5, 0.2247], ["C", 0.5, 0.8333, 0.2247], ["C", 0.5, 0.3333, 0.2247], ["C", 0.6667, 0.6667, 0.2247], ["C", 0.8333, 0.0, 0.2247], ["C", 0.6667, 0.1667, 0.2247], ["C", 0.8333, 0.5, 0.2247], ["C", 0.0, 0.8333, 0.2247], ["C", 0.0, 0.3333, 0.2247], ["H", 0.1667, 0.6667, 0.2471], ["H", 0.3333, 0.0, 0.2471], ["H", 0.1667, 0.1667, 0.2471], ["H", 0.3333, 0.5, 0.2471], ["H", 0.5, 0.8333, 0.2471], ["H", 0.5, 0.3333, 0.2471], ["H", 0.6667, 0.6667, 0.2471], ["H", 0.8333, 0.0, 0.2471], ["H", 0.6667, 0.1667, 0.2471], ["H", 0.8333, 0.5, 0.2471], ["H", 0.0, 0.8333, 0.2471], ["H", 0.0, 0.3333, 0.2471], ["Sr", 0.3894, 0.4918, 0.7034], ["In", 0.7579, 0.9066, 0.8316], ["O", 0.679, 0.3296, 0.6108], ["O", 0.3359, 0.1763, 0.9662], ["O", 0.6718, 0.8439, 0.9648], ["O", 0.6801, 0.3705, 0.7509], ["O", 0.0277, 0.0168, 0.687], ["O", 0.3241, 0.675, 0.6102], ["Sr", 0.8285, 0.839, 0.6413], ["O", 0.0264, 0.5135, 0.7944], ["O", 0.6922, 0.659, 0.6806], ["In", 0.5397, 0.0991, 0.8192], ["O", 0.6502, 0.2728, 0.8501], ["In", 0.6463, 0.0046, 0.6376], ["O", 0.7966, 0.6773, 0.8937], ["O", 0.9919, 0.2186, 0.7801], ["In", 0.1522, 0.668, 0.9415], ["O", 0.4627, 0.2696, 0.9134], ["O", 0.7298, 0.1803, 0.7954], ["Sr", 0.3458, 0.8095, 0.7017], ["O", 0.4952, 0.5044, 0.9628], ["Sr", 0.4895, 0.7177, 0.9319], ["In", 0.4821, 0.3242, 0.7627], ["Sr", 0.1799, 0.0189, 0.8272], ["O", 0.7389, 0.2577, 0.9103], ["O", 0.2217, 0.9281, 0.6709], ["O", 0.4825, 0.9882, 0.965], ["In", 0.0615, 0.116, 0.8804], ["O", 0.1848, 0.8648, 0.6093], ["O", 0.8218, 0.0063, 0.735], ["In", 0.7657, 0.173, 0.8732], ["O", 0.8339, 0.672, 0.9638], ["O", 0.6228, 0.9855, 0.8471], ["O", 0.1651, 0.8341, 0.9654], ["O", 0.2771, 0.2385, 0.855], ["O", 0.8605, 0.0721, 0.8985], ["O", 0.5461, 0.0979, 0.6617], ["O", 0.9982, 0.0063, 0.6098], ["Sr", 0.2972, 0.0114, 0.9297], ["Sr", 0.9479, 0.7299, 0.6931], ["In", 0.647, 0.6702, 0.8655], ["O", 0.1403, 0.0723, 0.7514], ["O", 0.3859, 0.03, 0.8534], ["Sr", 0.128, 0.6792, 0.64], ["O", 0.1695, 0.3513, 0.6093], ["In", 0.2759, 0.9676, 0.7667], ["O", 0.4991, 0.5238, 0.6092], ["O", 0.313, 0.6599, 0.9655], ["O", 0.3687, 0.8693, 0.7914], ["O", 0.0905, 0.9498, 0.8989], ["In", 0.6976, 0.8043, 0.7108], ["In", 0.462, 0.2438, 0.8708], ["O", 0.9745, 0.2814, 0.6635], ["Sr", 0.7352, 0.4836, 0.9281], ["In", 0.0376, 0.4528, 0.6948], ["O", 0.3742, 0.4408, 0.769], ["In", 0.3584, 0.0307, 0.6358], ["O", 0.3947, 0.2791, 0.72], ["Sr", 0.6082, 0.2493, 0.7048], ["O", 0.337, 0.1775, 0.6111], ["O", 0.3248, 0.6718, 0.8361], ["In", 0.924, 0.9185, 0.7645], ["O", 0.8279, 0.6598, 0.6114], ["O", 0.0725, 0.8287, 0.7852], ["In", 0.331, 0.3298, 0.9388], ["O", 0.9703, 0.0193, 0.8412], ["Sr", 0.4822, 0.7138, 0.7789], ["O", 0.4933, 0.9958, 0.6083], ["Sr", 0.9125, 0.581, 0.7582], ["O", 0.0017, 0.4976, 0.6082], ["O", 0.6606, 0.3248, 0.967], ["O", 0.2518, 0.5882, 0.6709], ["Sr", 0.2559, 0.4523, 0.8644], ["O", 0.4033, 0.1546, 0.7925], ["In", 0.3311, 0.5177, 0.6348], ["O", 0.4744, 0.5816, 0.891], ["O", 0.3628, 0.0079, 0.7275], ["O", 0.1832, 0.3, 0.9068], ["O", 0.0135, 0.5802, 0.9085], ["O", 0.3353, 0.8104, 0.9085], ["In", 0.858, 0.3419, 0.6353], ["O", 0.8363, 0.2656, 0.7175], ["In", 0.9156, 0.1311, 0.6969], ["Sr", 0.8684, 0.8819, 0.9327], ["O", 0.3714, 0.3831, 0.6601], ["O", 0.8409, 0.7506, 0.7357], ["O", 0.7287, 0.9578, 0.6745], ["O", 0.0817, 0.6372, 0.7177], ["O", 0.6597, 0.8482, 0.6109], ["In", 0.1749, 0.7054, 0.8117], ["O", 0.0234, 0.0218, 0.9661], ["O", 0.8206, 0.1602, 0.6106], ["O", 0.4958, 0.7344, 0.7277], ["O", 0.9944, 0.4931, 0.9653], ["O", 0.9748, 0.307, 0.8546], ["In", 0.6543, 0.1519, 0.9461], ["O", 0.174, 0.3413, 0.9654], ["O", 0.1246, 0.3273, 0.7155], ["O", 0.7424, 0.8621, 0.7893], ["O", 0.1316, 0.7768, 0.849], ["In", 0.3612, 0.8312, 0.8654], ["Sr", 0.6216, 0.4668, 0.6433], ["In", 0.008, 0.738, 0.884], ["O", 0.8797, 0.4893, 0.6674], ["In", 0.9382, 0.3159, 0.8135], ["O", 0.8294, 0.1622, 0.9664], ["Sr", 0.992, 0.3116, 0.9304], ["In", 0.1707, 0.2865, 0.7551], ["Sr", 0.1429, 0.1813, 0.6435], ["In", 0.2268, 0.0751, 0.7067], ["In", 0.8011, 0.169, 0.7563]]}, "structure_after_r2scan": {"lattice_angstrom": [[9.228, 5.328, 0.0], [-9.228, 5.328, 0.0], [0.0, 0.0, 47.632]], "sites_fractional": [["Si", 0.0003, 0.4994, 0.5743], ["Si", 0.1696, 0.8391, 0.5757], ["Si", 0.001, 0.0002, 0.5762], ["Si", 0.1676, 0.336, 0.5756], ["Si", 0.333, 0.6685, 0.576], ["Si", 0.3359, 0.1691, 0.5767], ["Si", 0.5013, 0.505, 0.5752], ["Si", 0.6663, 0.8336, 0.5762], ["Si", 0.5, 0.9983, 0.5738], ["Si", 0.6709, 0.3313, 0.5764], ["Si", 0.8341, 0.6642, 0.577], ["Si", 0.8317, 0.1625, 0.5753], ["C", 0.1667, 0.6688, 0.5624], ["C", 0.3351, 0.0031, 0.5618], ["C", 0.1682, 0.1678, 0.5629], ["C", 0.3327, 0.5017, 0.5619], ["C", 0.4997, 0.8315, 0.5619], ["C", 0.5027, 0.3351, 0.5635], ["C", 0.669, 0.6686, 0.5625], ["C", 0.833, 0.9982, 0.5623], ["C", 0.6669, 0.1647, 0.5617], ["C", 0.8331, 0.4985, 0.562], ["C", 0.9996, 0.8322, 0.5627], ["C", 0.9981, 0.3304, 0.5621], ["Si", 0.1671, 0.6676, 0.5228], ["Si", 0.3337, 0.0011, 0.5226], ["Si", 0.1674, 0.1672, 0.5231], ["Si", 0.3335, 0.5008, 0.5227], ["Si", 0.5002, 0.8328, 0.5226], ["Si", 0.5009, 0.3338, 0.5233], ["Si", 0.6679, 0.6678, 0.523], ["Si", 0.8335, 0.9998, 0.5228], ["Si", 0.6672, 0.1669, 0.5225], ["Si", 0.8332, 0.5002, 0.5228], ["Si", 0.9999, 0.8331, 0.5231], ["Si", 0.9996, 0.3325, 0.5226], ["C", 0.1667, 0.5, 0.5094], ["C", 0.3333, 0.8333, 0.5094], ["C", 0.1667, 1.0, 0.5094], ["C", 0.3333, 0.3333, 0.5094], ["C", 0.5, 0.6667, 0.5094], ["C", 0.5, 0.1667, 0.5094], ["C", 0.6667, 0.5, 0.5094], ["C", 0.8333, 0.8333, 0.5094], ["C", 0.6667, 1.0, 0.5094], ["C", 0.8333, 0.3333, 0.5094], ["C", 0.0, 0.6667, 0.5094], ["C", 0.0, 0.1667, 0.5094], ["Si", 0.1667, 0.5, 0.4696], ["Si", 0.3333, 0.8333, 0.4696], ["Si", 0.1667, 1.0, 0.4696], ["Si", 0.3333, 0.3333, 0.4696], ["Si", 0.5, 0.6667, 0.4696], ["Si", 0.5, 0.1667, 0.4696], ["Si", 0.6667, 0.5, 0.4696], ["Si", 0.8333, 0.8333, 0.4696], ["Si", 0.6667, 1.0, 0.4696], ["Si", 0.8333, 0.3333, 0.4696], ["Si", 0.0, 0.6667, 0.4696], ["Si", 0.0, 0.1667, 0.4696], ["C", 0.1667, 0.6667, 0.4564], ["C", 0.3333, 0.0, 0.4564], ["C", 0.1667, 0.1667, 0.4564], ["C", 0.3333, 0.5, 0.4564], ["C", 0.5, 0.8333, 0.4564], ["C", 0.5, 0.3333, 0.4564], ["C", 0.6667, 0.6667, 0.4564], ["C", 0.8333, 0.0, 0.4564], ["C", 0.6667, 0.1667, 0.4564], ["C", 0.8333, 0.5, 0.4564], ["C", 0.0, 0.8333, 0.4564], ["C", 0.0, 0.3333, 0.4564], ["Si", 0.1667, 0.6667, 0.4167], ["Si", 0.3333, 0.0, 0.4167], ["Si", 0.1667, 0.1667, 0.4167], ["Si", 0.3333, 0.5, 0.4167], ["Si", 0.5, 0.8333, 0.4167], ["Si", 0.5, 0.3333, 0.4167], ["Si", 0.6667, 0.6667, 0.4167], ["Si", 0.8333, 0.0, 0.4167], ["Si", 0.6667, 0.1667, 0.4167], ["Si", 0.8333, 0.5, 0.4167], ["Si", 0.0, 0.8333, 0.4167], ["Si", 0.0, 0.3333, 0.4167], ["C", 1.0, 0.5, 0.4036], ["C", 0.1667, 0.8333, 0.4036], ["C", 0.0, 0.0, 0.4036], ["C", 0.1667, 0.3333, 0.4036], ["C", 0.3333, 0.6667, 0.4036], ["C", 0.3333, 0.1667, 0.4036], ["C", 0.5, 0.5, 0.4036], ["C", 0.6667, 0.8333, 0.4036], ["C", 0.5, 1.0, 0.4036], ["C", 0.6667, 0.3333, 0.4036], ["C", 0.8333, 0.6667, 0.4036], ["C", 0.8333, 0.1667, 0.4036], ["Si", 1.0, 0.5, 0.3639], ["Si", 0.1667, 0.8333, 0.3639], ["Si", 0.0, 0.0, 0.3639], ["Si", 0.1667, 0.3333, 0.3639], ["Si", 0.3333, 0.6667, 0.3639], ["Si", 0.3333, 0.1667, 0.3639], ["Si", 0.5, 0.5, 0.3639], ["Si", 0.6667, 0.8333, 0.3639], ["Si", 0.5, 1.0, 0.3639], ["Si", 0.6667, 0.3333, 0.3639], ["Si", 0.8333, 0.6667, 0.3639], ["Si", 0.8333, 0.1667, 0.3639], ["C", 0.1667, 0.6667, 0.3506], ["C", 0.3333, 0.0, 0.3506], ["C", 0.1667, 0.1667, 0.3506], ["C", 0.3333, 0.5, 0.3506], ["C", 0.5, 0.8333, 0.3506], ["C", 0.5, 0.3333, 0.3506], ["C", 0.6667, 0.6667, 0.3506], ["C", 0.8333, 0.0, 0.3506], ["C", 0.6667, 0.1667, 0.3506], ["C", 0.8333, 0.5, 0.3506], ["C", 0.0, 0.8333, 0.3506], ["C", 0.0, 0.3333, 0.3506], ["H", 0.1667, 0.6667, 0.3282], ["H", 0.3333, 0.0, 0.3282], ["H", 0.1667, 0.1667, 0.3282], ["H", 0.3333, 0.5, 0.3282], ["H", 0.5, 0.8333, 0.3282], ["H", 0.5, 0.3333, 0.3282], ["H", 0.6667, 0.6667, 0.3282], ["H", 0.8333, 0.0, 0.3282], ["H", 0.6667, 0.1667, 0.3282], ["H", 0.8333, 0.5, 0.3282], ["H", 0.0, 0.8333, 0.3282], ["H", 0.0, 0.3333, 0.3282], ["Si", 0.9976, 0.4985, 0.9996], ["Si", 0.1641, 0.8341, 0.9997], ["Si", 0.0072, 0.0054, 0.9985], ["Si", 0.1665, 0.3348, 0.9993], ["Si", 0.3296, 0.6647, 0.9992], ["Si", 0.334, 0.1716, 0.9998], ["Si", 0.5004, 0.502, 0.9978], ["Si", 0.67, 0.8359, 0.9986], ["Si", 0.4947, 0.9953, 0.9998], ["Si", 0.6652, 0.3332, 0.001], ["Si", 0.8342, 0.6688, 0.9973], ["Si", 0.8339, 0.165, 0.0002], ["C", 0.164, 0.666, 0.0131], ["C", 0.3309, 0.0005, 0.0128], ["C", 0.1673, 0.1693, 0.0138], ["C", 0.3329, 0.5003, 0.0126], ["C", 0.4977, 0.8303, 0.0127], ["C", 0.4993, 0.3356, 0.0135], ["C", 0.6654, 0.6661, 0.0122], ["C", 0.8351, 0.9994, 0.0131], ["C", 0.6633, 0.1625, 0.0132], ["C", 0.8319, 0.5003, 0.013], ["C", 0.9979, 0.8326, 0.013], ["C", 0.9982, 0.3321, 0.0133], ["Si", 0.1664, 0.6669, 0.0525], ["Si", 0.3332, 0.0006, 0.0525], ["Si", 0.1672, 0.1677, 0.0527], ["Si", 0.3342, 0.5005, 0.0522], ["Si", 0.5002, 0.8329, 0.0523], ["Si", 0.5001, 0.3347, 0.0527], ["Si", 0.6669, 0.6668, 0.0519], ["Si", 0.8344, 0.0001, 0.0524], ["Si", 0.6663, 0.1659, 0.0527], ["Si", 0.8337, 0.5012, 0.0524], ["Si", 0.9996, 0.8336, 0.0523], ["Si", 0.0003, 0.3334, 0.0526], ["C", 0.1667, 0.5, 0.066], ["C", 0.3333, 0.8333, 0.066], ["C", 0.1667, 1.0, 0.066], ["C", 0.3333, 0.3333, 0.066], ["C", 0.5, 0.6667, 0.066], ["C", 0.5, 0.1667, 0.066], ["C", 0.6667, 0.5, 0.066], ["C", 0.8333, 0.8333, 0.066], ["C", 0.6667, 1.0, 0.066], ["C", 0.8333, 0.3333, 0.066], ["C", 0.0, 0.6667, 0.066], ["C", 0.0, 0.1667, 0.066], ["Si", 0.1667, 0.5, 0.1057], ["Si", 0.3333, 0.8333, 0.1057], ["Si", 0.1667, 1.0, 0.1057], ["Si", 0.3333, 0.3333, 0.1057], ["Si", 0.5, 0.6667, 0.1057], ["Si", 0.5, 0.1667, 0.1057], ["Si", 0.6667, 0.5, 0.1057], ["Si", 0.8333, 0.8333, 0.1057], ["Si", 0.6667, 1.0, 0.1057], ["Si", 0.8333, 0.3333, 0.1057], ["Si", 0.0, 0.6667, 0.1057], ["Si", 0.0, 0.1667, 0.1057], ["C", 0.1667, 0.6667, 0.119], ["C", 0.3333, 0.0, 0.119], ["C", 0.1667, 0.1667, 0.119], ["C", 0.3333, 0.5, 0.119], ["C", 0.5, 0.8333, 0.119], ["C", 0.5, 0.3333, 0.119], ["C", 0.6667, 0.6667, 0.119], ["C", 0.8333, 0.0, 0.119], ["C", 0.6667, 0.1667, 0.119], ["C", 0.8333, 0.5, 0.119], ["C", 0.0, 0.8333, 0.119], ["C", 0.0, 0.3333, 0.119], ["Si", 0.1667, 0.6667, 0.1586], ["Si", 0.3333, 0.0, 0.1586], ["Si", 0.1667, 0.1667, 0.1586], ["Si", 0.3333, 0.5, 0.1586], ["Si", 0.5, 0.8333, 0.1586], ["Si", 0.5, 0.3333, 0.1586], ["Si", 0.6667, 0.6667, 0.1586], ["Si", 0.8333, 0.0, 0.1586], ["Si", 0.6667, 0.1667, 0.1586], ["Si", 0.8333, 0.5, 0.1586], ["Si", 0.0, 0.8333, 0.1586], ["Si", 0.0, 0.3333, 0.1586], ["C", 1.0, 0.5, 0.1717], ["C", 0.1667, 0.8333, 0.1717], ["C", 0.0, 0.0, 0.1717], ["C", 0.1667, 0.3333, 0.1717], ["C", 0.3333, 0.6667, 0.1717], ["C", 0.3333, 0.1667, 0.1717], ["C", 0.5, 0.5, 0.1717], ["C", 0.6667, 0.8333, 0.1717], ["C", 0.5, 1.0, 0.1717], ["C", 0.6667, 0.3333, 0.1717], ["C", 0.8333, 0.6667, 0.1717], ["C", 0.8333, 0.1667, 0.1717], ["Si", 1.0, 0.5, 0.2114], ["Si", 0.1667, 0.8333, 0.2114], ["Si", 0.0, 0.0, 0.2114], ["Si", 0.1667, 0.3333, 0.2114], ["Si", 0.3333, 0.6667, 0.2114], ["Si", 0.3333, 0.1667, 0.2114], ["Si", 0.5, 0.5, 0.2114], ["Si", 0.6667, 0.8333, 0.2114], ["Si", 0.5, 1.0, 0.2114], ["Si", 0.6667, 0.3333, 0.2114], ["Si", 0.8333, 0.6667, 0.2114], ["Si", 0.8333, 0.1667, 0.2114], ["C", 0.1667, 0.6667, 0.2247], ["C", 0.3333, 0.0, 0.2247], ["C", 0.1667, 0.1667, 0.2247], ["C", 0.3333, 0.5, 0.2247], ["C", 0.5, 0.8333, 0.2247], ["C", 0.5, 0.3333, 0.2247], ["C", 0.6667, 0.6667, 0.2247], ["C", 0.8333, 0.0, 0.2247], ["C", 0.6667, 0.1667, 0.2247], ["C", 0.8333, 0.5, 0.2247], ["C", 0.0, 0.8333, 0.2247], ["C", 0.0, 0.3333, 0.2247], ["H", 0.1667, 0.6667, 0.2471], ["H", 0.3333, 0.0, 0.2471], ["H", 0.1667, 0.1667, 0.2471], ["H", 0.3333, 0.5, 0.2471], ["H", 0.5, 0.8333, 0.2471], ["H", 0.5, 0.3333, 0.2471], ["H", 0.6667, 0.6667, 0.2471], ["H", 0.8333, 0.0, 0.2471], ["H", 0.6667, 0.1667, 0.2471], ["H", 0.8333, 0.5, 0.2471], ["H", 0.0, 0.8333, 0.2471], ["H", 0.0, 0.3333, 0.2471], ["Sr", 0.4032, 0.4606, 0.7036], ["In", 0.731, 0.8953, 0.8291], ["O", 0.6824, 0.3217, 0.6105], ["O", 0.3374, 0.182, 0.966], ["O", 0.675, 0.8432, 0.965], ["O", 0.6817, 0.2909, 0.7533], ["O", 0.0313, 0.9922, 0.6863], ["O", 0.3267, 0.6707, 0.6105], ["Sr", 0.8365, 0.8292, 0.6412], ["O", 0.9954, 0.4527, 0.8007], ["O", 0.6969, 0.6401, 0.6801], ["In", 0.5497, 0.1053, 0.8206], ["O", 0.6392, 0.2696, 0.8513], ["In", 0.6489, 0.991, 0.6368], ["O", 0.7933, 0.6658, 0.894], ["O", 0.9919, 0.1904, 0.7776], ["In", 0.1523, 0.6685, 0.9419], ["O", 0.44, 0.2674, 0.9113], ["O", 0.7309, 0.1157, 0.8002], ["Sr", 0.3538, 0.7885, 0.7031], ["O", 0.4968, 0.4993, 0.9632], ["Sr", 0.4971, 0.7702, 0.9316], ["In", 0.4668, 0.2361, 0.7558], ["Sr", 0.1527, 0.9965, 0.8258], ["O", 0.728, 0.2602, 0.9109], ["O", 0.2273, 0.9015, 0.6711], ["O", 0.4834, 0.9827, 0.9648], ["In", 0.0374, 0.1148, 0.8778], ["O", 0.1834, 0.8565, 0.6097], ["O", 0.814, 0.9803, 0.7353], ["In", 0.751, 0.1678, 0.8748], ["O", 0.8321, 0.6686, 0.9636], ["O", 0.6013, 0.9743, 0.8499], ["O", 0.1632, 0.8329, 0.9655], ["O", 0.2571, 0.2333, 0.853], ["O", 0.8326, 0.049, 0.8977], ["O", 0.5432, 0.0733, 0.6619], ["O", 0.9985, 0.0002, 0.6098], ["Sr", 0.264, 0.0127, 0.9296], ["Sr", 0.9448, 0.6998, 0.6945], ["In", 0.6404, 0.6762, 0.8691], ["O", 0.1338, 0.034, 0.7494], ["O", 0.3696, 0.0271, 0.8502], ["Sr", 0.1331, 0.671, 0.6402], ["O", 0.1683, 0.3458, 0.6096], ["In", 0.2441, 0.8959, 0.7673], ["O", 0.5006, 0.5194, 0.6089], ["O", 0.3171, 0.6604, 0.9649], ["O", 0.3033, 0.7508, 0.7829], ["O", 0.0713, 0.9413, 0.8936], ["In", 0.6985, 0.7824, 0.7102], ["In", 0.4393, 0.2346, 0.8691], ["O", 0.9734, 0.2625, 0.6637], ["Sr", 0.6836, 0.4757, 0.9299], ["In", 0.0503, 0.4316, 0.6954], ["O", 0.3855, 0.3812, 0.7634], ["In", 0.3598, 0.0188, 0.6352], ["O", 0.4209, 0.2429, 0.7126], ["Sr", 0.6543, 0.2518, 0.6984], ["O", 0.3384, 0.1697, 0.6114], ["O", 0.3231, 0.6642, 0.841], ["In", 0.9108, 0.886, 0.7642], ["O", 0.8275, 0.652, 0.611], ["O", 0.041, 0.7965, 0.7866], ["In", 0.3231, 0.3361, 0.9392], ["O", 0.9506, 0.0422, 0.835], ["Sr", 0.4734, 0.6575, 0.7759], ["O", 0.4968, 0.9898, 0.6081], ["Sr", 0.9046, 0.5424, 0.7617], ["O", 0.0023, 0.4943, 0.6083], ["O", 0.6598, 0.3238, 0.9673], ["O", 0.252, 0.5732, 0.6713], ["Sr", 0.2548, 0.4537, 0.8699], ["O", 0.3939, 0.0944, 0.7905], ["In", 0.3341, 0.511, 0.6344], ["O", 0.4786, 0.5893, 0.8976], ["O", 0.3534, 0.9758, 0.7307], ["O", 0.1646, 0.2816, 0.908], ["O", 0.0373, 0.5744, 0.9063], ["O", 0.3255, 0.8304, 0.9085], ["In", 0.8646, 0.3325, 0.6345], ["O", 0.8587, 0.249, 0.7182], ["In", 0.9209, 0.1073, 0.6973], ["Sr", 0.8644, 0.8747, 0.9326], ["O", 0.3741, 0.3738, 0.6586], ["O", 0.8278, 0.7116, 0.7363], ["O", 0.7292, 0.9406, 0.6746], ["O", 0.0747, 0.6055, 0.7197], ["O", 0.6639, 0.8387, 0.6109], ["In", 0.154, 0.6479, 0.8151], ["O", 0.0271, 0.014, 0.9653], ["O", 0.8214, 0.1515, 0.6104], ["O", 0.4948, 0.6988, 0.7268], ["O", 0.9972, 0.4951, 0.9656], ["O", 0.9733, 0.2896, 0.8594], ["In", 0.6519, 0.1521, 0.9465], ["O", 0.1655, 0.3398, 0.9654], ["O", 0.1389, 0.2991, 0.7135], ["O", 0.7261, 0.8217, 0.7893], ["O", 0.1189, 0.7607, 0.8474], ["In", 0.3488, 0.8358, 0.8654], ["Sr", 0.6223, 0.4571, 0.6417], ["In", 0.0019, 0.7211, 0.8837], ["O", 0.8661, 0.4601, 0.6687], ["In", 0.9501, 0.2509, 0.8169], ["O", 0.8283, 0.1617, 0.966], ["Sr", 0.9851, 0.3202, 0.9301], ["In", 0.1691, 0.2475, 0.7535], ["Sr", 0.1453, 0.1743, 0.6431], ["In", 0.2319, 0.0424, 0.7049], ["In", 0.7917, 0.153, 0.7575]]}, "definitions": "The barrier for holes is the channel's valence edge less the insulator's, and that for electrons is the insulator's conduction edge less the channel's. By our own rule, the glass's valence edge passes over one filled level for every 20 anions, which in oxides usually puts it 0.2 to 0.7 eV under the highest, and with nitrogen can put it further. Its conduction edge passes over up to as many empty levels that are spread over fewer than ten atoms.", "notes_on_the_results": {"why_null": "Most of this design's stacks have no gap, so charge can cross their interfaces and pin the line-up. The mean barriers are left null, as are those of each stack with no gap."}, "run_times": ["r²SCAN and HSE06 on the channel's crystal (8 atoms): 8 s on 16 vCPUs (Intel Xeon).", "melt, quench and vibrations of the glass with PET-MAD, 6 runs (115 atoms): 1,625 to 1,977 s each on 4 vCPUs (AMD EPYC).", "r²SCAN relaxation of the glass in the DFT code, 6 runs (115 atoms): 126 to 589 s each on 16 vCPUs (AMD EPYC, Intel Xeon).", "levels of the glass in the DFT code, once with HSE06 and twice with dielectric-dependent PBE0, 6 runs (115 atoms): 417 to 945 s each on 16 vCPUs (AMD EPYC, Intel Xeon).", "melt and quench of the insulator on the channel with PET-MAD, 10 runs (279 atoms): 686 to 2,121 s each on 16 vCPUs (AMD EPYC, Intel Xeon).", "r²SCAN relaxation of the stack in the DFT code, 10 runs (375 atoms): 312 to 957 s each on 16 vCPUs (AMD EPYC, Intel Xeon)."]}